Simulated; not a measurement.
{"formula": "Na2Ni(CO3)(PO4)", "space_group": "P1", "property": "electric field gradients and quadrupole couplings", "method": {"name": "r²SCAN+U (U = 2.4 eV on Ni)", "program": "our DFT code", "known_error": "In our tests on 74 crystals, none a known magnet or with a U, 83 quadrupole couplings lay typically 10% from the measured ones, but small ones can be far off, and in four salts with nearly degenerate d orbitals Fe's Mössbauer splittings were mostly 1.6 to 3 times too large."}, "notes": ["The gradients are for atoms at rest. Vzz is the tensor's principal value of largest size. A coupling is the size of eQVzz/h, for the isotope's tabulated quadrupole moment Q (Stone, IAEA, INDC(NDS)-0833, 2021). A site's number counts its element's sites in the structure's order.", "The gradients are those of the magnetic state, whose order, uneven filling of the orbitals or slight distortion can give a site a gradient or an asymmetry that the structure's symmetry forbids. Where it makes a site's atoms differ, the largest is given. An NQR line leaves out the hyperfine field of that order, which would split it.", "The remaining notes are on the crystal's structure and ground state.", "r²SCAN+U can choose the wrong magnetic order, or give one to a crystal that really has none."], "caution": "Some of these results are doubtful; see the notes after them.", "values": {"sites": {"Na1": {"Vzz_1e21_V_per_m2": -0.8, "asymmetry": 0.85, "Vzz_axis": "at 15° to its shortest bond (to O)", "isotope": "23Na", "quadrupole_coupling_size_MHz": 2.02, "highest_NQR_line_MHz": 1.12}, "Na2": {"Vzz_1e21_V_per_m2": 0.83, "asymmetry": 0.95, "Vzz_axis": "at 76° to its shortest bond (to O)", "isotope": "23Na", "quadrupole_coupling_size_MHz": 2.09, "highest_NQR_line_MHz": 1.19}, "Na3": {"Vzz_1e21_V_per_m2": 1.62, "asymmetry": 0.61, "Vzz_axis": "at 79° to its shortest bond (to O)", "isotope": "23Na", "quadrupole_coupling_size_MHz": 4.08, "highest_NQR_line_MHz": 2.17}, "Na4": {"Vzz_1e21_V_per_m2": -0.89, "asymmetry": 0.93, "Vzz_axis": "towards a neighbouring O", "isotope": "23Na", "quadrupole_coupling_size_MHz": 2.25, "highest_NQR_line_MHz": 1.27}, "Ni1": {"Vzz_1e21_V_per_m2": -5.43, "asymmetry": 0.39, "isotope": "61Ni", "quadrupole_coupling_size_MHz": 21.3, "highest_NQR_line_MHz": 10.9}, "Ni2": {"Vzz_1e21_V_per_m2": 0.78, "asymmetry": 0.16, "isotope": "61Ni", "quadrupole_coupling_size_MHz": 3.06, "highest_NQR_line_MHz": 1.53}, "C1": {"Vzz_1e21_V_per_m2": 2.88, "asymmetry": 0.39}, "C2": {"Vzz_1e21_V_per_m2": 2.83, "asymmetry": 0.31}, "P1": {"Vzz_1e21_V_per_m2": 1.21, "asymmetry": 0.64}, "P2": {"Vzz_1e21_V_per_m2": -1.02, "asymmetry": 0.99}, "O1": {"Vzz_1e21_V_per_m2": 9.46, "asymmetry": 0.43, "isotope": "17O", "quadrupole_coupling_size_MHz": 5.86, "highest_NQR_line_MHz": 1.7}, "O2": {"Vzz_1e21_V_per_m2": 8.57, "asymmetry": 0.43, "isotope": "17O", "quadrupole_coupling_size_MHz": 5.3, "highest_NQR_line_MHz": 1.54}, "O3": {"Vzz_1e21_V_per_m2": 9.03, "asymmetry": 0.29, "isotope": "17O", "quadrupole_coupling_size_MHz": 5.59, "highest_NQR_line_MHz": 1.65}, "O4": {"Vzz_1e21_V_per_m2": -9.56, "asymmetry": 0.57, "isotope": "17O", "quadrupole_coupling_size_MHz": 5.92, "highest_NQR_line_MHz": 1.68}, "O5": {"Vzz_1e21_V_per_m2": 9.76, "asymmetry": 0.6, "isotope": "17O", "quadrupole_coupling_size_MHz": 6.04, "highest_NQR_line_MHz": 1.71}, "O6": {"Vzz_1e21_V_per_m2": 10.1, "asymmetry": 0.44, "isotope": "17O", "quadrupole_coupling_size_MHz": 6.26, "highest_NQR_line_MHz": 1.81}, "O7": {"Vzz_1e21_V_per_m2": 9.83, "asymmetry": 0.37, "isotope": "17O", "quadrupole_coupling_size_MHz": 6.08, "highest_NQR_line_MHz": 1.78}, "O8": {"Vzz_1e21_V_per_m2": 9.55, "asymmetry": 0.47, "isotope": "17O", "quadrupole_coupling_size_MHz": 5.91, "highest_NQR_line_MHz": 1.7}, "O9": {"Vzz_1e21_V_per_m2": 10.2, "asymmetry": 0.84, "isotope": "17O", "quadrupole_coupling_size_MHz": 6.31, "highest_NQR_line_MHz": 1.71}, "O10": {"Vzz_1e21_V_per_m2": 10.4, "asymmetry": 0.85, "isotope": "17O", "quadrupole_coupling_size_MHz": 6.42, "highest_NQR_line_MHz": 1.74}, "O11": {"Vzz_1e21_V_per_m2": 10.5, "asymmetry": 0.29, "isotope": "17O", "quadrupole_coupling_size_MHz": 6.51, "highest_NQR_line_MHz": 1.92}, "O12": {"Vzz_1e21_V_per_m2": 7.91, "asymmetry": 0.91, "isotope": "17O", "quadrupole_coupling_size_MHz": 4.89, "highest_NQR_line_MHz": 1.31}, "O13": {"Vzz_1e21_V_per_m2": 9.52, "asymmetry": 0.92, "isotope": "17O", "quadrupole_coupling_size_MHz": 5.89, "highest_NQR_line_MHz": 1.58}, "O14": {"Vzz_1e21_V_per_m2": 9.97, "asymmetry": 0.83, "isotope": "17O", "quadrupole_coupling_size_MHz": 6.17, "highest_NQR_line_MHz": 1.68}}}, "structure": {"cell": {"a": 5.024, "b": 6.431, "c": 8.85, "alpha": 88.52, "beta": 88.99, "gamma": 89.69}, "sites": [["Na", "1a", 0, 0, 0], ["Na", "1a", 0.0017, 0.4696, 0.993], ["Na", "1a", 0.0312, 0.6977, 0.3422], ["Na", "1a", 0.4852, 0.9746, 0.5122], ["Ni", "1a", 0.024, 0.248, 0.5973], ["Ni", "1a", 0.4681, 0.7395, 0.9045], ["C", "1a", 0.5307, 0.7374, 0.1813], ["C", "1a", 0.9512, 0.2406, 0.33], ["P", "1a", 0.5325, 0.2381, 0.826], ["P", "1a", 0.9484, 0.7437, 0.6771], ["O", "1a", 0.0154, 0.5551, 0.5822], ["O", "1a", 0.0197, 0.93, 0.5704], ["O", "1a", 0.0925, 0.7461, 0.8275], ["O", "1a", 0.1805, 0.2506, 0.3957], ["O", "1a", 0.3064, 0.7315, 0.1085], ["O", "1a", 0.3834, 0.2306, 0.6785], ["O", "1a", 0.4628, 0.4285, 0.9212], ["O", "1a", 0.4696, 0.0482, 0.9315], ["O", "1a", 0.5316, 0.7503, 0.3219], ["O", "1a", 0.6443, 0.7554, 0.7134], ["O", "1a", 0.7417, 0.729, 0.0975], ["O", "1a", 0.7576, 0.2453, 0.4268], ["O", "1a", 0.8393, 0.237, 0.7925], ["O", "1a", 0.9296, 0.2325, 0.1906]], "relaxed_in": "r²SCAN+U (U = 2.4 eV on Ni)", "starting_structure": "a calculated one from the Alexandria database"}, "ground_state": {"method": "r²SCAN+U", "program": "our DFT code", "energy_above_hull_meV_per_atom": 59, "magnetic_order": "ferromagnetic", "kind_of_order_is_decided_in_this_method": false}, "notes_on_the_results": {"notes": ["The gradient at Ni1 and Ni2 is less sure than the known error says. In our repeats of gradients over 0.3 × 10²¹ V/m² that passed our other checks, our DFT code's and VASP's sizes differed by over a quarter at 17 of 48 sites of Ni and 12 of 44 of Ir, against 4% of all others.", "At Ni1, Ni2, C1, C2, P1, P2, O1, O2, O3, O4, O5, O6, O7, O8, O9, O10, O11, O12, O13 and O14, a coarser mesh of k-points may change the gradient by up to a quarter, or by 0.04 × 10²¹ V/m² where it is small.", "Where the asymmetry is near 1, Vzz's sign and axis say little.", "The remaining notes are on the crystal's structure and ground state.", "Another structure of this formula, one from the Materials Project in space group P2_1/m, lies 22 meV per atom below the crystal.", "The magnetic order is undecided, since the lowest states are too close to rank with confidence.", "The electrons with a U may settle in several states, and this is the lowest that a search found in this cell.", "The ground state's Fermi level lies about 0.5 eV below a gap of about 2.3 eV, with 2 holes between them for every 24 atoms.", "The crystal comes out as a metal with its U, which suits insulators: a U favours moments, and an order of charges or orbitals that would open a gap can be missed."]}, "run_times": {"this_property": ["Our DFT code, r²SCAN+U single point with electric field gradients, 2 runs (24 atoms, spin-polarised): 2.7 min (300 k-points) and 11 min (630 k-points) on 16 vCPUs."]}}